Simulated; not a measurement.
{"formula": "TlCuF3", "space_group": "I4/mcm", "property": "magnetic ground state among collinear orders", "method": {"name": "r²SCAN+U (U = 3 eV on Cu)", "program": "dft", "known_error": "It can choose the wrong order, or give one to a crystal that really has none, and on three antiferromagnets of divalent Cu in our tests, r²SCAN with a U made the strongest coupling 1.3 to 1.9 times the measured one. Its competing phases and elements may have used any of our builds. Put on one zero, their energies agreed within 0.13 meV per atom in nine of ten, but about one magnetic run in fifty ended in another state."}, "notes": ["The moments are spins alone, and a site's is that within a sphere whose radius is about 0.4 of its atom's shortest bond.", "A label such as F2 counts that element's sites, in the structure's order.", "The values with spin–orbit coupling rest on a further run, with no atom moved and the spins started along c. All the others leave it out.", "In our tests on five chlorides and bromides, the gap in r²SCAN with a U was up to 1.5 eV too narrow. We have tested no fluoride, whose gap may be several eV too narrow.", "Where Cu is beyond divalent, the gap and the moments can be false: r²SCAN with a U gave both to LaCuO₃, whose films are paramagnetic metals (Wang et al., arXiv:2504.07369, 2025)."], "caution": "Some of these results are doubtful; see the notes after them.", "values": {"magnetic_order": "antiferromagnetic", "kind_of_order_is_decided_in_this_method": true, "net_moment_μB_per_formula_unit": 0.0, "site_moments_μB": {"Cu": [0.78, -0.78], "F2": [0.05, -0.05]}, "with_spin_orbit": {"sizes_of_spin_moments_μB": {"Cu": 0.78}}, "without_it_on_the_same_k_points": {"sizes_of_spin_moments_μB": {"Cu": 0.78}}, "list_of_orders": [{"order": "the ground state's order (spins opposed in all of the Cu–Cu pairs at 3.97 Å and none at 4.24 Å)", "energy_meV_per_magnetic_atom": -33}, {"order": "spins opposed in all of the Cu–Cu pairs at 3.97 Å and half at 4.24 Å", "energy_meV_per_magnetic_atom": -29}, {"order": "spins opposed in all of the Cu–Cu pairs at 3.97 Å and all at 4.24 Å", "energy_meV_per_magnetic_atom": -26}, {"order": "spins opposed in half of the Cu–Cu pairs at 3.97 Å and half at 4.24 Å", "energy_meV_per_magnetic_atom": -15.1}, {"order": "parallel spins", "energy_meV_per_magnetic_atom": 0}]}, "structure": {"cell": {"a": 6.034, "c": 7.881}, "sites": [["Tl", "4a", 0, 0, 0.25], ["Cu", "4d", 0, 0.5, 0], ["F", "4b", 0, 0.5, 0.25], ["F", "8h", 0.2209, 0.7209, 0]], "relaxed_in": "r²SCAN+U (U = 3 eV on Cu)", "starting_structure": "a calculated one from the Alexandria database"}, "ground_state": {"method": "r²SCAN+U", "program": "dft", "energy_above_hull_meV_per_atom": 0}, "notes_on_the_results": {"notes": ["By their coarse meshes of k-points, the list's energies can be several meV off.", "Spins are opposed in all of the Cu–Cu pairs at 3.94 Å and in none at 4.27 Å. The spins form alternating (001) layers, 3.9 Å apart. The pairs that F bridges at over 140° are Cu–F–Cu at 3.94 Å (180°), all opposed; and Cu–F–Cu at 4.27 Å (180°), all parallel.", "This is the lowest state found from eight collinear starts. The list's distances and energies, per Cu, are from rougher runs with fewer k-points, on the structure relaxed from parallel spins. With the two compared states relaxed and with the full k-points, this state lies 34 meV per Cu below parallel spins. The list leaves out further states, from −1.1 up.", "The electrons with a U may settle in several states, and this is the lowest that a search found in this cell."]}}